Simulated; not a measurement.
{"formula": "Ba4Ru2WO12", "space_group": "R3m", "property": "electric field gradients and quadrupole couplings", "method": {"name": "r²SCAN", "program": "dft", "known_error": "In our tests on 74 crystals, none a known magnet or with a U, 83 quadrupole couplings lay typically 10% from the measured ones, but small ones can be far off, and in four salts with nearly degenerate d orbitals Fe's Mössbauer splittings were mostly 1.6 to 3 times too large."}, "notes": ["The gradients are for atoms at rest. Vzz is the tensor's principal value of largest size. A coupling is the size of eQVzz/h, for the isotope's tabulated quadrupole moment Q (Stone, IAEA, INDC(NDS)-0833, 2021). A site's number counts its element's sites in the structure's order.", "Spin–orbit coupling is left out, which can move the gradients at and beside W. In our tests it moved some heavy elements' by next to nothing, and Bi's in Bi₂Se₃ by over half.", "We haven't compared a gradient at W with measurement, so the known error doesn't cover it.", "The gradients are those of the magnetic state, whose order, uneven filling of the orbitals or slight distortion can give a site a gradient or an asymmetry that the structure's symmetry forbids. Where it makes a site's atoms differ, the largest is given. An NQR line leaves out the hyperfine field of that order, which would split it.", "The remaining notes are on the crystal's structure and ground state.", "The magnetic orders were compared without spin–orbit coupling, which is strong on Ru, and can change which is lowest.", "r²SCAN can choose the wrong magnetic order, or give one to a crystal that really has none."], "caution": "The crystal's structure or ground state is in some doubt; see the notes after the results.", "structure": {"cell": {"a": 5.71, "c": 27.923}, "sites": [["Ba", "3a", 0, 0, 0], ["Ba", "3a", 0, 0, 0.1542], ["Ba", "3a", 0, 0, 0.4196], ["Ba", "3a", 0, 0, 0.581], ["Ru", "3a", 0, 0, 0.29], ["Ru", "3a", 0, 0, 0.7086], ["W", "3a", 0, 0, 0.8687], ["O", "9b", 0.1593, 0.8407, 0.7424], ["O", "9b", 0.1617, 0.8383, 0.3289], ["O", "9b", 0.1664, 0.8336, 0.9153], ["O", "9b", 0.1744, 0.8256, 0.5034]], "relaxed_in": "r²SCAN", "starting_structure": "a calculated one from the Open Quantum Materials Database"}, "values": {"sites": {"Ba1": {"Vzz_1e21_V_per_m2": -3.44, "asymmetry": 0.0, "isotope": "137Ba", "quadrupole_coupling_size_MHz": 19.6, "highest_NQR_line_MHz": 9.82}, "Ba2": {"Vzz_1e21_V_per_m2": 1.44, "asymmetry": 0.0, "isotope": "137Ba", "quadrupole_coupling_size_MHz": 8.2, "highest_NQR_line_MHz": 4.1}, "Ba3": {"Vzz_1e21_V_per_m2": 3.96, "asymmetry": 0.0, "isotope": "137Ba", "quadrupole_coupling_size_MHz": 22.6, "highest_NQR_line_MHz": 11.3}, "Ba4": {"Vzz_1e21_V_per_m2": -1.46, "asymmetry": 0.0, "isotope": "137Ba", "quadrupole_coupling_size_MHz": 8.35, "highest_NQR_line_MHz": 4.18}, "Ru1": {"Vzz_1e21_V_per_m2": 0.193, "asymmetry": 0.0, "isotope": "101Ru", "quadrupole_coupling_size_MHz": 2.15, "highest_NQR_line_MHz": 0.645}, "Ru2": {"Vzz_1e21_V_per_m2": -2.27, "asymmetry": 0.0, "isotope": "101Ru", "quadrupole_coupling_size_MHz": 25.2, "highest_NQR_line_MHz": 7.57}, "W": {"Vzz_1e21_V_per_m2": 12.2, "asymmetry": 0.0}, "O1": {"Vzz_1e21_V_per_m2": 8.65, "asymmetry": 0.07, "Vzz_axis": "towards a neighbouring Ru", "isotope": "17O", "quadrupole_coupling_size_MHz": 5.35, "highest_NQR_line_MHz": 1.6}, "O2": {"Vzz_1e21_V_per_m2": 9.88, "asymmetry": 0.05, "Vzz_axis": "towards a neighbouring Ru", "isotope": "17O", "quadrupole_coupling_size_MHz": 6.11, "highest_NQR_line_MHz": 1.83}, "O3": {"Vzz_1e21_V_per_m2": 8.29, "asymmetry": 0.05, "Vzz_axis": "along its bonds to Ru and W", "isotope": "17O", "quadrupole_coupling_size_MHz": 5.13, "highest_NQR_line_MHz": 1.54}, "O4": {"Vzz_1e21_V_per_m2": -1.14, "asymmetry": 0.53, "Vzz_axis": "at 51° to its shortest bond (to W)", "isotope": "17O", "quadrupole_coupling_size_MHz": 0.703, "highest_NQR_line_MHz": 0.201}}}, "ground_state": {"method": "r²SCAN", "program": "dft", "energy_above_hull_meV_per_atom": 0, "magnetic_order": "ferrimagnetic"}, "notes_on_the_results": {"notes": ["By Löwdin's projections, O1's p orbital along the axis of Vzz holds 1.46 electrons, and the two across it 1.68 each on average; O2's p orbital along the axis of Vzz holds 1.50 electrons, and the two across it 1.71 each on average; O3's p orbital along the axis of Vzz holds 1.54 electrons, and the two across it 1.71 each on average. These counts move charge from anions to cations, so they compare only between sites with like neighbours, and to about 0.03 electron. In our tests such counts followed large changes of a gradient, but not always those of about 10%.", "The remaining notes are on the crystal's structure and ground state.", "Without a U, the gap in r²SCAN of a compound with moments on an open d shell can be several times too narrow."]}, "run_times": {"this_property": ["r²SCAN single point with electric field gradients (19 atoms, 196 k-points, spin-polarised): 30 s on 16 vCPUs (AMD EPYC).", "r²SCAN single point (19 atoms, 196 k-points, spin-polarised): 37 s on 16 vCPUs (AMD EPYC).", "Together these used 18 vCPU-minutes."]}}